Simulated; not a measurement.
{"formula": "Mg2Au8Ga", "space_group": "Immm", "property": "Bader charges", "method": {"name": "r²SCAN, with Bader's analysis of the density", "program": "our DFT code", "known_error": "In our tests on over 100 crystals, our DFT code's and VASP's mean charges of an element differed by 0.01 e in the median, and by about 0.3 e at most, in perchlorates, where our DFT code's match a calculation with all the electrons."}, "notes": ["Sites are numbered by element in the order of the structure's list, and are given only where an element's atoms differ by 0.05 e or more.", "A Bader charge is not an oxidation state: in a salt it's usually smaller, and in an alloy it also counts how the atoms share the space.", "Our own script averages the atoms' charges, and gives any maximum of the density on a bond between two like atoms of a non-metal or metalloid to those atoms.", "Electrons between the atoms, as in an electride, count as an atom's unless the density has a maximum there.", "The values leave out spin–orbit coupling."], "values": {"mean_charges_e": {"Mg": 1.65, "Au": -0.51, "Ga": 0.81}, "charges_of_unlike_sites_e": {"Au1": -0.41, "Au2": -0.45, "Au3": -0.6}, "mean_basin_volumes_Å3": {"Mg": 5.6, "Au": 21.5, "Ga": 11.4}}, "structure": {"cell": {"a": 4.6, "b": 6.246, "c": 13.521}, "sites": [["Mg", "4i", 0, 0, 0.1892], ["Au", "4g", 0, 0.2363, 0], ["Au", "4j", 0.5, 0, 0.3168], ["Au", "8l", 0, 0.2743, 0.3643], ["Ga", "2c", 0.5, 0.5, 0]], "relaxed_in": "r²SCAN", "starting_structure": "a calculated one from the Alexandria database"}, "ground_state": {"method": "r²SCAN", "program": "our DFT code", "energy_above_hull_meV_per_atom": 32, "magnetic_order": "none"}, "run_times": {"this_property": ["Our DFT code, r²SCAN single point with Bader charges (11 atoms, 480 k-points): 45 s on 4 vCPUs (AMD EPYC)."]}}